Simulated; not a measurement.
{"material": "amorphous SiO₂/largely crystalline HfO₂ with an oxide layer of 50% Hg and 50% Sn", "family": "dipole layers between amorphous silica and largely crystalline hafnia", "design": {"dopant": "Hg", "codopant": "Sn", "share": 50}, "added_cations_1e14_per_cm2": {"Hg": 3.63, "Sn": 3.63}, "method": "Learned potentials made this structure. NEP89 quenched the two films, and PET-MAD relaxed them, and then, with every mass set to 25 u, melted the middle of the stack at 5000 K, held it at 3200 K for 4.5 ps, cooled it to 1400 K in 9 ps and then to 100 K, and relaxed it. r²SCAN at 500 eV (PAW, Γ point, dipole correction) then relaxed it for up to 12 steps, towards 0.12 eV/Å. Atoms tagged 0 stayed where the potentials put them, and those tagged 2 moved as one body. The undoped stacks' and crystalline oxides' values were calculated beforehand in the DFT code, with the same PAW files. A threshold shift is the vacuum step of a blank, which is the same stack with a layer of HfO₂, less this stack's.", "check_against_measurements": "This method missed its check: for six elements, differences between mean shifts were 0.32 V off, where 0.25 was allowed and predicting no change gives 0.44. That supports a large change's direction, and not its size. The other quantities are unchecked. No measured shift was compared for Hg. No measured shift was compared for Sn.", "limits": "There is no silicon channel, gate metal or fixed charge, and the layer was put at the interface by hand. The potentials have no explicit long-range electrostatics. PET-MAD's energies favour large dipoles more than r²SCAN's do, so it probably exaggerates differences between layers. The slab's free faces can set its gap. The melt's height is fixed by an assumed volume for each oxide, which the added thickness mostly repeats.", "note": "This is one small glass. Its step scatters from glass to glass by 0.6 to 1.2 V, depending on the layer, so only the mean of many is a prediction. A state's shares are as the DFT code divides it among the atoms, and another division would give other shares.", "zero_of_the_shifts": "The blank only adds HfO₂ to HfO₂, which should shift nothing, yet its vacuum step lies 0.26 ± 0.05 V from that of the stack with no layer, for an unknown cause. So the zero of these shifts is unsure by about that much, and those from the blank were mostly more negative than the measured ones.", "threshold_shift_of_all_cells_V": {"mean": -0.387, "standard_error": 0.074, "cells": 104, "mean_from_the_stack_with_no_layer": -0.126}, "left_out_of_the_mean_because": "the gap was under 0.2 eV", "r2SCAN": {"vacuum_step_hafnia_less_silica_eV": -1.424, "slab_gap_eV": 0.048, "highest_filled_state_shares": {"Si": 0.0, "O": 0.93, "Hf": 0.03, "Hg": 0.03, "Sn": 0.0}, "lowest_empty_state_shares": {"Si": 0.0, "O": 0.86, "Hf": 0.03, "Hg": 0.1, "Sn": 0.0}, "threshold_shift_V": -0.429, "largest_force_left_eV_per_angstrom": 0.087, "dopants": {"Hg": {"effective_coordination_number": 1.85, "oxygen_bond_angstrom": 2.163, "share_of_its_oxygens_on_Si": 0.5, "share_of_its_oxygens_on_Hf": 0.33}, "Sn": {"effective_coordination_number": 4.61, "oxygen_bond_angstrom": 2.011, "share_of_its_oxygens_on_Si": 0.39, "share_of_its_oxygens_on_Hf": 0.61}}, "Si_O_Si_bridges": 43, "oxygens_on_one_Si": 10, "O_O_bonds": 0}, "structure_from_the_learned_potentials": {"cell_angstrom": [10.5, 10.5, 29.0], "elements": "Si Si Si O O O O O Si O O O O O O O O O Si O Si O O O Si O O O O O Si O Si O O Si Si O Si Si Si O O O Si O O O Si O O Si O Si Si O O O O O O O O Si O O O Si Si O Si Si Hf O O Hf Hf O Hf O O O O O O Hf O Hf O Hf Hf O O Hf Hf O O O O Hf O O Hf O O O O Hf Hf Hf O Hf O O O O O Hf O O O O O Hf O Hf Hf O Hf O O O Hf O Hf O O O O O Hf O O O Hg Sn O O Hg O O O O O Hg O O Hg O O O Sn Sn Sn", "tags": "10100011001001011011010010101011010110001111011001101101000110010101100012212221222112122222121212221112112111221111212111212122111122222121112111111111111111111111", "positions_angstrom": [[5.171, 9.483, 10.597], [5.356, 6.507, 5.775], [5.434, 1.773, 9.15], [4.18, 5.397, 5.614], [1.628, 4.806, 5.542], [1.114, 8.47, 7.709], [6.367, 4.52, 11.591], [3.96, 3.122, 14.502], [8.049, 5.33, 5.986], [6.78, 2.412, 8.439], [7.535, 4.424, 13.968], [6.089, 2.103, 5.922], [2.906, 4.525, 7.838], [2.572, 1.642, 12.832], [0.042, 10.028, 5.91], [8.702, 5.896, 11.957], [7.014, 10.263, 14.365], [6.75, 5.894, 5.181], [3.023, 5.575, 9.049], [4.857, 2.811, 10.278], [1.043, 8.726, 6.116], [5.539, 8.204, 9.649], [2.514, 9.02, 5.557], [9.442, 9.755, 8.243], [0.408, 1.759, 9.443], [4.476, 9.098, 7.461], [3.561, 9.378, 10.771], [7.927, 3.803, 6.495], [1.616, 9.768, 12.429], [8.487, 1.21, 6.692], [9.06, 1.767, 11.662], [0.836, 3.26, 9.685], [0.017, 8.71, 8.866], [1.019, 5.046, 12.429], [3.513, 2.834, 5.901], [1.408, 0.829, 12.06], [7.791, 4.594, 12.385], [0.571, 7.324, 5.456], [4.574, 1.642, 6.274], [4.758, 7.742, 8.295], [3.844, 1.633, 13.889], [1.449, 0.937, 10.413], [5.658, 0.371, 9.917], [5.232, 1.329, 13.064], [0.358, 5.767, 5.895], [9.407, 1.49, 10.096], [0.948, 8.78, 10.206], [5.62, 6.753, 7.357], [9.351, 6.058, 8.421], [1.732, 5.694, 9.972], [9.085, 4.922, 9.507], [4.083, 9.208, 5.88], [4.478, 5.286, 9.758], [2.513, 5.744, 12.56], [9.804, 0.37, 7.114], [9.596, 7.43, 9.215], [4.896, 7.964, 5.155], [0.142, 5.61, 7.516], [4.504, 1.344, 7.879], [7.719, 1.044, 12.159], [2.681, 5.877, 14.183], [0.369, 1.413, 7.818], [4.37, 0.25, 5.456], [4.874, 4.303, 10.972], [9.456, 5.36, 5.16], [2.515, 7.273, 11.947], [3.315, 7.041, 8.461], [2.164, 8.73, 11.307], [6.472, 0.283, 12.926], [8.207, 6.273, 7.307], [3.06, 4.377, 6.214], [7.349, 2.369, 6.903], [6.443, 7.454, 18.634], [9.896, 5.16, 23.788], [6.399, 7.967, 23.844], [8.257, 10.101, 19.574], [1.149, 9.118, 23.413], [9.898, 10.41, 23.79], [8.147, 3.868, 23.417], [0.975, 2.606, 18.83], [1.148, 7.648, 22.022], [1.146, 5.124, 21.83], [2.896, 5.161, 23.784], [1.916, 0.327, 17.801], [8.117, 8.544, 18.173], [2.898, 1.285, 22.314], [2.869, 8.242, 16.203], [8.15, 9.117, 23.417], [6.395, 2.718, 23.845], [6.397, 1.281, 22.319], [1.147, 3.868, 23.412], [8.145, 2.397, 22.031], [6.304, 1.076, 20.164], [2.898, 6.535, 22.314], [8.382, 4.666, 19.704], [4.656, 10.374, 21.832], [6.396, 9.017, 19.983], [2.899, 7.971, 23.84], [4.653, 5.125, 21.832], [4.648, 3.868, 23.414], [2.989, 3.708, 19.877], [2.948, 6.223, 20.044], [1.126, 10.341, 19.648], [8.148, 7.648, 22.028], [9.679, 6.901, 16.308], [10.074, 1.78, 15.938], [8.147, 5.121, 21.834], [3.137, 7.255, 18.274], [9.699, 7.226, 18.387], [3.022, 2.239, 18.455], [4.65, 7.649, 22.026], [9.895, 1.282, 22.317], [0.63, 7.988, 14.274], [9.853, 3.641, 20.54], [10.455, 4.971, 18.229], [6.311, 6.313, 20.276], [8.147, 10.372, 21.834], [6.599, 2.261, 18.546], [6.397, 5.158, 23.791], [9.876, 0.835, 20.198], [4.738, 8.674, 18.016], [7.928, 6.057, 18.242], [1.146, 10.374, 21.83], [1.22, 6.872, 15.824], [9.901, 7.97, 23.84], [4.629, 10.033, 19.715], [4.651, 9.118, 23.415], [1.145, 2.397, 22.023], [0.998, 4.419, 19.891], [1.124, 7.487, 17.815], [7.722, 0.669, 18.015], [9.851, 6.294, 20.213], [6.399, 6.532, 22.318], [4.648, 2.399, 22.025], [9.897, 6.533, 22.316], [6.398, 10.408, 23.793], [2.899, 10.411, 23.783], [6.562, 3.753, 19.962], [2.896, 2.721, 23.838], [2.826, 8.972, 19.632], [4.752, 4.805, 19.691], [2.966, 1.002, 20.19], [9.898, 2.72, 23.842], [10.146, 8.999, 19.435], [6.406, 7.811, 15.347], [0.115, 4.74, 10.72], [8.863, 3.402, 11.828], [5.963, 9.497, 12.031], [9.814, 7.127, 13.131], [0.638, 4.696, 15.56], [2.171, 2.818, 16.691], [10.406, 1.357, 12.497], [3.687, 0.468, 14.992], [4.544, 0.74, 17.981], [8.441, 0.814, 15.386], [3.705, 4.719, 12.054], [2.734, 5.711, 16.844], [8.489, 5.579, 15.344], [4.9, 6.123, 18.183], [4.826, 3.279, 18.164], [8.329, 3.286, 18.079], [2.67, 4.262, 15.46], [10.495, 3.249, 17.131], [3.4, 10.047, 16.684]]}, "structure_after_r2SCAN": {"cell_angstrom": [10.5, 10.5, 29.0], "elements": "Si Si Si O O O O O Si O O O O O O O O O Si O Si O O O Si O O O O O Si O Si O O Si Si O Si Si Si O O O Si O O O Si O O Si O Si Si O O O O O O O O Si O O O Si Si O Si Si Hf O O Hf Hf O Hf O O O O O O Hf O Hf O Hf Hf O O Hf Hf O O O O Hf O O Hf O O O O Hf Hf Hf O Hf O O O O O Hf O O O O O Hf O Hf Hf O Hf O O O Hf O Hf O O O O O Hf O O O Hg Sn O O Hg O O O O O Hg O O Hg O O O Sn Sn Sn", "tags": "10100011001001011011010010101011010110001111011001101101000110010101100012212221222112122222121212221112112111221111212111212122111122222121112111111111111111111111", "positions_angstrom": [[5.161, 9.464, 10.555], [5.356, 6.507, 5.775], [5.436, 1.759, 9.136], [4.18, 5.397, 5.614], [1.628, 4.806, 5.542], [1.114, 8.47, 7.709], [6.321, 4.437, 11.561], [3.964, 3.017, 14.502], [8.049, 5.33, 5.986], [6.78, 2.412, 8.439], [7.456, 4.25, 13.923], [6.089, 2.103, 5.922], [2.906, 4.525, 7.838], [2.502, 1.652, 12.821], [0.042, 10.028, 5.91], [8.558, 5.869, 11.963], [6.89, 10.237, 14.327], [6.75, 5.894, 5.181], [3.036, 5.573, 9.038], [4.802, 2.773, 10.247], [1.043, 8.726, 6.116], [5.555, 8.182, 9.64], [2.514, 9.02, 5.557], [9.442, 9.755, 8.243], [0.398, 1.727, 9.433], [4.476, 9.098, 7.461], [3.552, 9.359, 10.718], [7.927, 3.803, 6.495], [1.65, 9.747, 12.428], [8.487, 1.21, 6.692], [9.032, 1.721, 11.633], [0.856, 3.219, 9.676], [0.017, 8.71, 8.866], [0.957, 5.038, 12.387], [3.513, 2.834, 5.901], [1.369, 0.79, 12.045], [7.736, 4.511, 12.345], [0.571, 7.324, 5.456], [4.574, 1.642, 6.274], [4.758, 7.742, 8.295], [3.804, 1.556, 13.817], [1.423, 0.898, 10.408], [5.673, 0.357, 9.909], [5.175, 1.292, 12.962], [0.358, 5.767, 5.895], [9.392, 1.462, 10.073], [0.932, 8.766, 10.218], [5.62, 6.753, 7.357], [9.351, 6.058, 8.421], [1.764, 5.67, 9.997], [9.074, 4.909, 9.498], [4.083, 9.208, 5.88], [4.479, 5.282, 9.758], [2.47, 5.711, 12.475], [9.804, 0.37, 7.114], [9.603, 7.423, 9.221], [4.896, 7.964, 5.155], [0.142, 5.61, 7.516], [4.504, 1.344, 7.879], [7.692, 0.987, 12.132], [2.605, 5.798, 14.12], [0.369, 1.413, 7.818], [4.37, 0.25, 5.456], [4.834, 4.255, 10.941], [9.456, 5.36, 5.16], [2.519, 7.261, 11.939], [3.315, 7.041, 8.461], [2.17, 8.714, 11.285], [6.414, 0.251, 12.852], [8.207, 6.273, 7.307], [3.06, 4.377, 6.214], [7.349, 2.369, 6.903], [6.381, 7.24, 18.479], [9.829, 4.871, 23.614], [6.332, 7.678, 23.669], [8.176, 9.886, 19.423], [1.083, 8.829, 23.238], [9.831, 10.121, 23.615], [8.08, 3.578, 23.243], [0.852, 2.541, 18.634], [1.081, 7.359, 21.848], [1.079, 4.835, 21.656], [2.83, 4.871, 23.61], [1.875, 0.104, 17.668], [8.046, 8.352, 18.008], [2.831, 0.996, 22.14], [2.845, 8.072, 16.037], [8.083, 8.828, 23.243], [6.328, 2.428, 23.67], [6.33, 0.992, 22.145], [1.08, 3.579, 23.238], [8.078, 2.108, 21.856], [6.223, 0.806, 19.963], [2.832, 6.245, 22.14], [8.207, 4.496, 19.492], [4.589, 10.084, 21.657], [6.32, 8.751, 19.838], [2.832, 7.681, 23.665], [4.586, 4.836, 21.658], [4.581, 3.579, 23.24], [2.903, 3.465, 19.727], [2.742, 5.942, 19.828], [1.112, 9.979, 19.511], [8.082, 7.358, 21.854], [9.626, 6.789, 16.127], [10.016, 1.7, 15.725], [8.08, 4.832, 21.66], [3.065, 7.078, 18.106], [9.647, 7.042, 18.203], [2.915, 2.02, 18.298], [4.584, 7.36, 21.852], [9.829, 0.993, 22.142], [0.547, 7.977, 14.175], [9.798, 3.436, 20.252], [10.389, 4.881, 18.011], [6.354, 5.99, 20.074], [8.08, 10.083, 21.66], [6.48, 2.021, 18.343], [6.33, 4.869, 23.617], [9.827, 0.602, 19.99], [4.681, 8.504, 17.834], [7.86, 5.862, 18.01], [1.079, 10.084, 21.656], [1.17, 6.774, 15.645], [9.834, 7.681, 23.666], [4.596, 9.827, 19.564], [4.585, 8.829, 23.24], [1.079, 2.108, 21.848], [1.019, 4.363, 19.662], [1.059, 7.405, 17.636], [7.677, 0.483, 17.851], [9.79, 6.021, 20.029], [6.332, 6.243, 22.144], [4.582, 2.11, 21.85], [9.83, 6.244, 22.141], [6.331, 10.119, 23.618], [2.832, 10.122, 23.608], [6.454, 3.467, 19.775], [2.829, 2.431, 23.664], [2.787, 8.704, 19.511], [4.667, 4.545, 19.523], [2.884, 0.752, 20.008], [9.831, 2.431, 23.667], [10.042, 8.722, 19.403], [6.46, 7.839, 15.144], [0.127, 4.7, 10.654], [8.836, 3.352, 11.802], [5.932, 9.444, 12.0], [9.725, 7.084, 13.053], [0.555, 4.563, 15.382], [2.05, 2.651, 16.543], [10.358, 1.278, 12.483], [3.668, 0.333, 14.868], [4.506, 0.567, 17.816], [8.38, 0.754, 15.24], [3.66, 4.662, 12.028], [2.608, 5.525, 16.754], [8.397, 5.448, 15.237], [4.807, 5.94, 18.082], [4.7, 3.079, 17.99], [8.221, 3.126, 17.884], [2.582, 4.126, 15.334], [10.391, 3.168, 16.92], [3.38, 9.87, 16.527]]}, "run_times": ["melt and quench of 2 cells with the learned potential PET-MAD, 64 runs (164 atoms): 2,399 to 5,592 s each on 4 vCPUs (AMD EPYC, Intel Xeon).", "r²SCAN relaxation, 123 runs (164 atoms): 128 to 1,615 s each on 16 vCPUs (AMD EPYC, Intel Xeon).", "HSE06 single point, 4 runs (164 atoms): 412 to 1,012 s each on 16 vCPUs (AMD EPYC, Intel Xeon)."]}